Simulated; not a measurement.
{"formula": "PbFe3(P2O7)2", "space_group": "P2_1/c", "property": "Bader charges", "method": {"name": "r²SCAN+U (U = 2.5 eV on Fe), with Bader's analysis of the density", "program": "our DFT code", "known_error": "In our tests on over 100 crystals, our DFT code's and VASP's mean charges of an element differed by 0.01 e in the median, and by about 0.3 e at most, in perchlorates, where our DFT code's match a calculation with all the electrons."}, "notes": ["Sites are numbered by element in the order of the structure's list, and are given only where an element's atoms differ by 0.05 e or more.", "A Bader charge is not an oxidation state: in a salt it's usually smaller, and in an alloy it also counts how the atoms share the space.", "Our own script averages the atoms' charges, and gives any maximum of the density on a bond between two like atoms of a non-metal or metalloid to those atoms.", "The values leave out spin–orbit coupling.", "The remaining notes are on the crystal's structure and ground state.", "In our tests on oxides, the gap in r²SCAN with a U missed measured ones by 0.5 eV on average, and was about as often too wide as too narrow.", "With spin–orbit coupling a gap in r²SCAN+U is usually too narrow, so it needn't be nearer the real one than the gap without.", "r²SCAN+U can choose the wrong magnetic order, or give one to a crystal that really has none."], "caution": "The crystal's structure or ground state is in some doubt; see the notes after the results.", "structure": {"cell": {"a": 7.586, "b": 7.781, "c": 9.628, "beta": 112.21}, "sites": [["Pb", "2a", 0, 0, 0], ["Fe", "2b", 0.5, 0, 0], ["Fe", "4e", 0.3113, 0.1232, 0.4714], ["P", "4e", 0.1037, 0.0535, 0.7024], ["P", "4e", 0.3885, 0.7043, 0.1939], ["O", "4e", 0.0966, 0.5119, 0.8071], ["O", "4e", 0.1193, 0.1756, 0.5858], ["O", "4e", 0.185, 0.631, 0.1802], ["O", "4e", 0.2261, 0.1126, 0.8632], ["O", "4e", 0.3448, 0.6251, 0.611], ["O", "4e", 0.4714, 0.5777, 0.1146], ["O", "4e", 0.5009, 0.7157, 0.3622]], "relaxed_in": "r²SCAN+U (U = 2.5 eV on Fe)", "starting_structure": "a calculated one from the Materials Project"}, "values": {"mean_charges_e": {"Pb": 1.58, "Fe": 1.55, "P": 3.87, "O": -1.55}, "charges_of_unlike_sites_e": {"O1": -1.54, "O2": -1.54, "O3": -1.62, "O4": -1.55, "O5": -1.54, "O6": -1.54, "O7": -1.54}, "mean_basin_volumes_Å3": {"Pb": 21.4, "Fe": 9.7, "P": 2.8, "O": 14.4}}, "ground_state": {"method": "r²SCAN+U", "program": "our DFT code", "energy_above_hull_meV_per_atom": 0, "magnetic_order": "antiferromagnetic"}, "notes_on_the_results": {"notes": ["The remaining notes are on the crystal's structure and ground state.", "The ground state's band edges weren't searched for again with spin–orbit coupling, so its gap with that may be too wide."]}, "run_times": {"this_property": ["Our DFT code, r²SCAN+U single point with Bader charges (44 atoms, 80 k-points, spin-polarised): 2.7 min on 16 vCPUs (AMD EPYC)."]}}